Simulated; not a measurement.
{"formula": "HfZrPd", "space_group": "I4mm", "property": "optical response and colour of a metal", "method": {"name": "r²SCAN", "program": "dft", "known_error": "In our tests on 21 metals, its reflectance near 633 nm missed the measured one by 4 percentage points in the median, but by 19 to 28 in copper, TiN and AuAl₂, and in an earlier test by 38 in VN."}, "notes": ["The spectrum is that of independent particles, without local fields or spin–orbit coupling. The free electrons' damping isn't calculated, but taken as 0.1 eV. The transitions between bands are smeared by 0.1 eV, and their lifetimes, which would smooth peaks and dips, are left out.", "A reflectance is a flat surface's at normal incidence, and the colour is that of its mirror reflection in daylight. They and ε are means over polarisations. The film is free-standing and has that mean ε, and the sunlight is AM1.5G. The sphere is far smaller than the wavelength, and a value for a range is a mean over photon energy. The dip is the lowest clear local minimum from 390 to 750 nm, and its place is only rough.", "The lowest plasmon is taken as the first energy at which ε₁ rises through zero with an ε₂ under 2, or under 5 if that zero is sharp. The strongest peak of energy loss can lie far higher. Over 8 eV ε₁ often grazes zero, so the plasmon can be many eV wide, and another zero could have counted. Its energy hasn't been tested against measurement."], "values": {"unscreened_plasma_energy_of_free_electrons_eV": 4.53, "least_unscreened_plasma_energy_over_polarisations_eV": 4.27, "polarisation_of_plasmon_and_onset": "none, as they are those of the mean ε", "lowest_plasmon_eV": 12.86, "interband_onset_eV": null, "reflectance_percent": {"450 nm": 55, "550 nm": 60, "633 nm": 62, "650 nm": 62}, "permittivity_at_633_nm": {"ε1": -3.1, "ε2": 33}, "dip_in_reflectance": {"wavelength_nm": 450, "reflectance_percent": 55}, "interband_ε2": {"0.5 eV": 29, "0.75 eV": 35, "1 eV": 36, "1.25 eV": 28, "1.5 eV": 26, "2 eV": 31, "3 eV": 16, "5 eV": 13}, "plasmonic_quality_−ε1/ε2_at_633_nm": 0.09, "colour_CIELAB": {"L*": 82, "a*": 2, "b*": 4, "C*": 4}, "sunlight_absorbed_by_an_opaque_piece_percent": 40, "daylight_through_a_10_nm_film_percent": 18, "width_of_hyperbolic_range_eV": 0.0, "absorption_of_a_small_sphere_in_water_um2_per_um3": {"400 to 700 nm": 13, "700 to 1350 nm": 4.3}, "mean_interband_ε2_from_800_to_2500_nm": 31}, "structure": {"cell": {"a": 3.295, "c": 10.868}, "sites": [["Hf", "2a", 0, 0, 0], ["Zr", "2a", 0, 0, 0.3145], ["Pd", "2a", 0, 0, 0.6502]], "relaxed_in": "r²SCAN", "starting_structure": "a calculated one from the Alexandria database"}, "ground_state": {"method": "r²SCAN", "program": "dft", "energy_above_hull_meV_per_atom": 0, "magnetic_order": "none"}, "notes_on_the_results": {"notes": ["The free electrons' plasma energy is 4.53 eV (4.7 across c and 4.3 along c). The mean ε₁ first rises through zero at 0.72 eV, but with an ε₂ of 39 that is too damped to count as a plasmon. The lowest zero that is sharp, or has little loss, is the plasmon at 12.86 eV.", "Up to 8 eV, the mean ε₂ of the transitions between bands has local peaks of 40 at 0.9 eV, 35 at 1.8 eV and 13 at 4.9 eV. It is already over 1 at 0.3 eV, the lowest energy that is looked at, so no onset is given. A clear window, in which it stays under 1 just above the plasmon, is looked for only where the plasmon lies under 5 eV.", "At 633 nm, depending on the polarisation, it reflects 65% across c and 57% along c, a contrast of 7 points by the unrounded values.", "Between 0.5 and 5 eV, a small sphere of it in water absorbs with its most prominent peak at 3.88 eV, where its cross-section for each volume is 51 μm² per μm³ and ε is −1.7 + 6.9i for the polarisation that absorbs most. The sphere's plasmon needs ε₁ near −3.5 and a small ε₂.", "From 0.70 eV to 1.62 eV, ε₁ is negative for one polarisation and positive for another, and that is the widest of several such stretches. But to count as hyperbolic it has to be larger in size than ε₂ in both, and no such range is 0.05 eV wide. Within that stretch it comes nearest at 1.29 eV, where ε is 8.5 + 29i across c and −8.1 + 27i along c."]}, "run_times": {"this_property": ["r²SCAN single point with independent-particle optics (3 atoms, 1,125 k-points, 62 bands, k·p interpolation between the k-points): 43 s on 4 vCPUs (AMD EPYC)."]}}